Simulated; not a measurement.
{"formula": "Ca2YMg5", "space_group": "I4/mmm", "property": "electric field gradients and quadrupole couplings", "method": {"name": "r²SCAN", "program": "dft", "known_error": "In our tests on 74 crystals, 83 quadrupole couplings of various elements lay typically 10% from the measured ones, and within 25% four times in five, though small ones can be far off."}, "notes": ["The gradients are for atoms at rest. Vzz is the tensor's principal value of largest size. A coupling is the size of eQVzz/h, for the isotope's tabulated quadrupole moment Q (Stone, IAEA, INDC(NDS)-0833, 2021). A site's number counts its element's sites in the structure's order."], "caution": "Some of these results are doubtful; see the notes after them.", "values": {"sites": {"Ca": {"Vzz_1e21_V_per_m2": -0.56, "asymmetry": 0.0, "isotope": "43Ca", "quadrupole_coupling_size_MHz": 0.549, "highest_NQR_line_MHz": 0.118}, "Y": {"Vzz_1e21_V_per_m2": -1.9, "asymmetry": 0.0}, "Mg1": {"Vzz_1e21_V_per_m2": 0.81, "asymmetry": 0.0, "Vzz_axis": "along c", "isotope": "25Mg", "quadrupole_coupling_size_MHz": 3.9, "highest_NQR_line_MHz": 1.17}, "Mg2": {"Vzz_1e21_V_per_m2": -0.31, "asymmetry": 0.99, "isotope": "25Mg", "quadrupole_coupling_size_MHz": 1.49, "highest_NQR_line_MHz": 0.394}}}, "structure": {"cell": {"a": 5.358, "c": 15.521}, "sites": [["Ca", "4e", 0, 0, 0.254], ["Y", "2a", 0, 0, 0], ["Mg", "2b", 0, 0, 0.5], ["Mg", "8g", 0, 0.5, 0.1143]], "relaxed_in": "r²SCAN", "starting_structure": "a calculated one from the Alexandria database"}, "ground_state": {"method": "r²SCAN", "program": "dft", "energy_above_hull_meV_per_atom": 62, "magnetic_order": "none"}, "notes_on_the_results": {"notes": ["At Ca and Y, a coarser mesh of k-points may change the gradient by up to a quarter, or by 0.04 × 10²¹ V/m² where it is small.", "Where the asymmetry is near 1, Vzz's sign and axis say little."]}, "run_times": {"this_property": ["r²SCAN single point with electric field gradients (8 atoms, 1,944 k-points): 9 s on 16 vCPUs (AMD EPYC).", "r²SCAN single point with electric field gradients (8 atoms, 864 k-points): 16 s on 4 vCPUs (AMD EPYC).", "Together these used 3.5 vCPU-minutes."]}}